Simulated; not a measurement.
{"series": "B adatoms on faces of Ag", "what_changes": "the face", "about": "These values are gathered from the members' own records, and the series may have further members that aren't given here. A pair of members is compared in the methods that have both. The methods disagree on it if two put it in opposite orders, each by more than any stated margin, and it's otherwise too close to tell if one is within that margin. Signs are counted likewise. A percentage is null where the mean size is within the margin. Agreement between methods doesn't show that they're right.", "quantities": [{"quantity": "adsorption energy, in eV", "methods_and_checks": ["Plane-wave PAW in the DFT code. Sites and paths were searched on a learned potential that was corrected to each member's first method, and were converged in every semilocal one, while any hybrid's values are single points. An adsorption energy is from the clean slab and the free atom, and is negative where the atom binds. Against 26 measured adsorption energies of metal atoms, nearly all on metals, r²SCAN+rVV10's median error is 26% (0.53 eV; always guessing the measured median gives 15%), and it binds too strongly in 21. That misses our mark of 10%."], "members": [{"member": "Ag(100)", "note": "Its own record lists a doubt.", "r²SCAN+rVV10": -4.235, "PBEsol": -4.854, "RPBE": -3.876}, {"member": "Ag(110)", "note": "Its own record lists a doubt, and the adatom is only metastable on the surface. A rearranged structure has an adsorption energy of -4.02 eV in r²SCAN+rVV10.", "r²SCAN+rVV10": -3.829, "PBEsol": -4.392, "RPBE": -3.373}, {"member": "Ag(111)", "r²SCAN+rVV10": -3.119, "PBEsol": -3.712, "RPBE": -2.806}], "agreement": {"margin": 0.02, "all methods": {"on_each_member's_sign": {"agree": 3, "disagree": 0}, "on_each_pair's_order": {"agree": 3, "disagree": 0}}, "PBEsol against r²SCAN+rVV10": {"on_each_member's_sign": {"agree": 3, "disagree": 0}, "on_each_pair's_order": {"agree": 3, "disagree": 0}, "mean_difference": -0.592, "mean_absolute_difference_as_percent_of_the_mean_size": 15.9, "mean_absolute_difference_in_changes_between_members_as_percent_of_their_mean_size": 5.0}, "RPBE against r²SCAN+rVV10": {"on_each_member's_sign": {"agree": 3, "disagree": 0}, "on_each_pair's_order": {"agree": 3, "disagree": 0}, "mean_difference": 0.376, "mean_absolute_difference_as_percent_of_the_mean_size": 10.1, "mean_absolute_difference_in_changes_between_members_as_percent_of_their_mean_size": 12.8}}}]}